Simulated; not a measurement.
{"formula": "Li2MnF5", "space_group": "C2/c", "property": "altermagnetism and spin splitting", "method": {"name": "r²SCAN+U (U = 1.7 eV on Mn)", "program": "dft", "known_error": "Its classing of a given order agreed with a second analysis for all 137 antiferromagnets in our tests, so it is as sure as the calculated order and structure."}, "notes": ["The remaining notes are on the crystal's structure and ground state.", "In our tests on five chlorides and bromides, the gap in r²SCAN with a U was up to 1.5 eV too narrow. We have tested no fluoride, whose gap may be several eV too narrow.", "r²SCAN+U can choose the wrong magnetic order, or give one to a crystal that really has none."], "caution": "Some of these results are doubtful; see the notes after them.", "values": {"is_altermagnet": false, "largest_spin_moment_within_a_sphere_μB": 3.29, "best_other_order_less_best_altermagnet_meV_per_magnetic_atom": -0.4}, "structure": {"cell": {"a": 9.902, "b": 4.968, "c": 7.365, "beta": 112.19}, "sites": [["Li", "8f", 0.1334, 0.4908, 0.238], ["Mn", "4a", 0, 0, 0], ["F", "4e", 0, 0.7842, 0.25], ["F", "8f", 0.0852, 0.3123, 0.4531], ["F", "8f", 0.1804, 0.1485, 0.148]], "relaxed_in": "r²SCAN+U (U = 1.7 eV on Mn)", "starting_structure": "a measured one from the Crystallography Open Database"}, "ground_state": {"method": "r²SCAN+U", "program": "dft", "energy_above_hull_meV_per_atom": 0, "magnetic_order": "antiferromagnetic"}, "notes_on_the_results": {"notes": ["In the calculated order, spins are opposed in all of the Mn–Mn pairs at 3.68 Å and in all at 4.97 Å. The real crystal's pattern can be another.", "It isn't an altermagnet, since a translation takes one spin's atoms to the other's, which makes the two spins' bands the same at every k-point. Of the orders that were searched, the best altermagnet lies within 0.5 meV per Mn of it, which is too close to rank. That compares the best order of each sort on the structure and k-points of the search's rougher runs, and so leaves out what each gains by relaxing."]}}